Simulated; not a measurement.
{"formula": "Zn4FeSe5", "space_group": "R3m", "property": "magnetic ground state among collinear orders", "method": {"name": "r²SCAN", "program": "dft", "known_error": "On insulators without a U in our tests, it told rightly whether a magnet has a net moment or is an antiferromagnet in 124 of 135, missed measured ordered moments by 0.4 μB on average, and gave an order to 9 of 22 that really have none. Its competing phases and elements may have used any of our builds. Put on one zero, their energies agreed within 0.13 meV per atom in nine of ten, but about one magnetic run in fifty ended in another state."}, "notes": ["The moments are spins alone, and a site's is that within a sphere whose radius is about 0.4 of its atom's shortest bond.", "A label such as Se5 counts that element's sites, in the structure's order."], "caution": "Some of these results are doubtful; see the notes after them.", "structure": {"cell": {"a": 4.003, "c": 49.154}, "sites": [["Zn", "3a", 0, 0, 0], ["Zn", "3a", 0, 0, 0.2002], ["Zn", "3a", 0, 0, 0.3999], ["Zn", "3a", 0, 0, 0.6001], ["Fe", "3a", 0, 0, 0.7999], ["Se", "3a", 0, 0, 0.0499], ["Se", "3a", 0, 0, 0.2501], ["Se", "3a", 0, 0, 0.45], ["Se", "3a", 0, 0, 0.65], ["Se", "3a", 0, 0, 0.85]], "relaxed_in": "r²SCAN", "starting_structure": "a calculated one from the Alexandria database"}, "values": {"magnetic_order": "antiferromagnetic", "kind_of_order_is_decided_in_this_method": false, "net_moment_μB_per_formula_unit": 0.0, "site_moments_μB": {"Fe": [3.29, -3.29], "Se5": [0.03, -0.03]}, "list_of_orders_from_another_structure_or_filling": [{"order": "the ground state's order (spins opposed in 2/3 of the Fe–Fe pairs at 4.00 Å, 1/3 at 6.94 Å and 2/3 at 16.57 Å)", "energy_meV_per_magnetic_atom": -220}, {"order": "spins opposed in 2/3 of the Fe–Fe pairs at 4.00 Å, 2/3 at 6.94 Å and 2/3 at 16.57 Å", "energy_meV_per_magnetic_atom": -206}, {"order": "spins opposed in 2/3 of the Fe–Fe pairs at 4.00 Å, 2/3 at 6.94 Å and 1/3 at 16.57 Å", "energy_meV_per_magnetic_atom": -206}, {"order": "spins opposed in none of the Fe–Fe pairs at 4.00 Å, none at 6.94 Å and all at 16.57 Å", "energy_meV_per_magnetic_atom": -0.1}, {"order": "parallel spins", "energy_meV_per_magnetic_atom": 0}]}, "ground_state": {"method": "r²SCAN", "program": "dft", "energy_above_hull_meV_per_atom": 30}, "notes_on_the_results": {"notes": ["By their coarse meshes of k-points, the list's energies can be several meV off.", "The runs in the list of orders had another structure, spin state or filling of the orbitals than the ground state, so their energies don't measure the coupling of its spins.", "The magnetic order is undecided, since the states that were compared may fill their orbitals differently. The values are for the one that ends lowest. Spins are opposed in 2/3 of the Fe–Fe pairs at 4.00 Å.", "This is the lowest state found from six collinear starts. The list's distances and energies, per Fe, are from rougher runs with fewer k-points, on the structure to which parallel spins first relaxed. With the two compared states relaxed and with the full k-points, this state lies 116 meV per Fe below parallel spins. The list leaves out the state without moments, which lies at +1864. In the list, the states at −0.1 and 0 are metals.", "This order drops a symmetry axis through the Fe ions, whose partly filled d level can then take a filling of its orbitals that parallel spins may have missed. So its difference from parallel spins may not be a coupling of the spins, and the order is in doubt.", "Parallel spins gain 108 meV per Fe by a distortion that changes the crystal's symmetry, to which an opposed order led, and the comparison allows for that.", "In its magnetic order, a distortion strains the crystal by up to 0.7% and shifts atoms by up to 0.06 Å, which is averaged out in the structure that is given. Before that averaging, Fe has 4 Se at 2.43 to 2.47 Å.", "Without a U, the gap in r²SCAN of a compound with moments on an open d shell can be several times too narrow."]}}